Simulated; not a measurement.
{"formula": "C6H8MnO4", "space_group": "C2/c", "property": "electric field gradients and quadrupole couplings", "method": {"name": "r²SCAN+rVV10", "program": "dft", "known_error": "In our tests on 74 crystals, none a known magnet or with a U, 83 quadrupole couplings lay typically 10% from the measured ones, but small ones can be far off, and in four salts with nearly degenerate d orbitals Fe's Mössbauer splittings were mostly 1.6 to 3 times too large."}, "notes": ["The gradients are for atoms at rest. Vzz is the tensor's principal value of largest size. A coupling is the size of eQVzz/h, for the isotope's tabulated quadrupole moment Q (Stone, IAEA, INDC(NDS)-0833, 2021). A site's number counts its element's sites in the structure's order.", "The gradients are those of the magnetic state, whose order, uneven filling of the orbitals or slight distortion can give a site a gradient or an asymmetry that the structure's symmetry forbids. Where it makes a site's atoms differ, the largest is given. An NQR line leaves out the hyperfine field of that order, which would split it.", "Our tests had no ²H. Where water or a CH₃, NH₃ or NH₄ group turns, a measured coupling is an average, and can be far smaller.", "The remaining notes are on the crystal's structure and ground state.", "Without a U, the gap in r²SCAN+rVV10 of a compound with moments on an open d shell can be several times too narrow.", "r²SCAN+rVV10 can choose the wrong magnetic order, or give one to a crystal that really has none."], "structure": {"cell": {"a": 13.629, "b": 11.492, "c": 4.813, "beta": 108.81}, "sites": [["Mn", "4e", 0, 0.0762, 0.25], ["H", "8f", 0.0836, 0.3465, 0.1452], ["H", "8f", 0.1204, 0.3968, 0.8443], ["H", "8f", 0.2029, 0.4196, 0.2097], ["H", "8f", 0.2296, 0.2041, 0.2738], ["C", "8f", 0.1271, 0.1589, 0.8539], ["C", "8f", 0.149, 0.3585, 0.0635], ["C", "8f", 0.2032, 0.2425, 0.0546], ["O", "8f", 0.0987, 0.0708, 0.9711], ["O", "8f", 0.0957, 0.1801, 0.5837]], "relaxed_in": "r²SCAN+rVV10", "starting_structure": "a measured one from the Crystallography Open Database"}, "values": {"sites": {"Mn": {"Vzz_1e21_V_per_m2": -3.81, "asymmetry": 0.28, "Vzz_axis": "at 35° to its shortest bond (to O)", "isotope": "55Mn", "quadrupole_coupling_size_MHz": 30.4, "highest_NQR_line_MHz": 8.99}, "H1": {"Vzz_1e21_V_per_m2": 2.8, "asymmetry": 0.04, "isotope": "2H", "quadrupole_coupling_size_MHz": 0.193, "highest_NQR_line_MHz": 0.147}, "H2": {"Vzz_1e21_V_per_m2": 2.79, "asymmetry": 0.03, "isotope": "2H", "quadrupole_coupling_size_MHz": 0.193, "highest_NQR_line_MHz": 0.146}, "H3": {"Vzz_1e21_V_per_m2": 2.76, "asymmetry": 0.04, "isotope": "2H", "quadrupole_coupling_size_MHz": 0.19, "highest_NQR_line_MHz": 0.145}, "H4": {"Vzz_1e21_V_per_m2": 2.69, "asymmetry": 0.01, "isotope": "2H", "quadrupole_coupling_size_MHz": 0.186, "highest_NQR_line_MHz": 0.14}, "C1": {"Vzz_1e21_V_per_m2": 4.13, "asymmetry": 0.61}, "C2": {"Vzz_1e21_V_per_m2": 0.97, "asymmetry": 0.1}, "C3": {"Vzz_1e21_V_per_m2": -0.93, "asymmetry": 0.38}, "O1": {"Vzz_1e21_V_per_m2": -12.6, "asymmetry": 0.76, "isotope": "17O", "quadrupole_coupling_size_MHz": 7.8, "highest_NQR_line_MHz": 2.15}, "O2": {"Vzz_1e21_V_per_m2": -12.4, "asymmetry": 0.62, "isotope": "17O", "quadrupole_coupling_size_MHz": 7.67, "highest_NQR_line_MHz": 2.16}}}, "ground_state": {"method": "r²SCAN+rVV10", "program": "dft", "energy_above_hull_meV_per_atom": 103, "magnetic_order": "antiferromagnetic"}, "notes_on_the_results": {"notes": ["By Löwdin's projections, Mn's d orbitals hold 5.24 electrons, and dxy + dx²−y² − (dxz + dyz)/2 − dz² is −0.03, with z along the axis of Vzz. These counts move charge from anions to cations, so they compare only between sites with like neighbours, and to about 0.03 electron. A positive imbalance makes Vzz more positive, but uneven p orbitals, which aren't counted, often outweigh it."]}, "run_times": {"this_property": ["r²SCAN+rVV10 single point with electric field gradients (38 atoms, 112 k-points, spin-polarised): 84 s on 16 vCPUs (AMD EPYC).", "r²SCAN+rVV10 single point (38 atoms, 112 k-points, spin-polarised): 72 s on 16 vCPUs (AMD EPYC).", "Together these used 42 vCPU-minutes."]}}